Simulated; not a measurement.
{"formula": "Mg(OH)2", "space_group": "P-3m1", "property": "the optical frequencies, with the atoms that move in each", "method": {"name": "lattice dynamics at Γ, starting from the crystal as relaxed in rVV10", "program": "VASP 6.6.1", "run_in": "rVV10", "as_run": ["VASP calculated the vibrations at Γ from displacements in rVV10, for the relaxed crystal."], "in_general": "The harmonic frequencies at the zone centre of the primitive cell are calculated in the ground state's own method and magnetic order, for a metal or an insulator. They leave out the longitudinal shift, anharmonicity and the rest of the zone, so they can't show that a crystal is stable. Against 15 or more crystals' measurements, r²SCAN's and HSE06's highest frequency was typically 2 or 3% off, more if soft. Our DFT code gives the force constants, or VASP the forces on displaced atoms, from which our own scripts take them. The scripts impose the crystal's symmetry and the acoustic sum rule, and find the modes."}, "notes": ["VASP calculated the vibrations at Γ from displacements in rVV10, for the relaxed crystal."], "structure": {"cell": {"a": 3.178, "c": 4.679}, "sites": [["Mg", "1a", 0, 0, 0], ["O", "2d", "1/3", "2/3", 0.223], ["H", "2d", "1/3", "2/3", 0.4304]], "relaxed_in": "rVV10", "starting_structure": "a measured one from the Crystallography Open Database"}, "values": {"lowest_optical_vibration_at_Γ_in_cm⁻¹": 276, "highest_vibration_at_Γ_without_the_longitudinal_shift_in_cm⁻¹": 3650}, "notes_on_the_results": {"notes": ["Optical vibrations at Γ in cm⁻¹, each with the element that has the largest share of its kinetic energy: 276 (×2, 99% O), 358 (×2, 58% Mg), 409 (×2, 93% H), 447 (94% O), 468 (58% Mg), 820 (×2, 99% H), 3611 (94% H), 3650 (94% H). In a polar crystal these are the transverse frequencies.", "Each element's frequency in cm⁻¹, if one of its atoms moved in every primitive cell, all in step, with the other atoms held, as a root mean square over sites and directions: Mg 305, O 589 and H 2102. That leaves out the forces between an atom and its own copies, the nearest 3.2 Å away, so an atom that moved alone could be far faster. The root mean square of all the frequencies at Γ, with the three acoustic ones as zero, is 1387 cm⁻¹."]}, "run_times": {"this_calculation": ["VASP, rVV10 forces in one displaced cell for Γ phonons, 5 runs (5 atoms, 240 k-points): 22 to 32 s each on 16 vCPUs, summing to 2.3 min."]}}